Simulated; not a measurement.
{"formula": "CoP", "space_group": "Pnma", "property": "the elastic constants, and the bulk, shear and Young's moduli", "method": {"name": "small strains, starting from the crystal as relaxed in r²SCAN+D4", "program": "our DFT code", "run_in": "r²SCAN+D4", "as_run": ["Our DFT code strained the relaxed crystal, in r²SCAN+D4."], "in_general": "The cell is strained slightly along each independent direction, its atoms are relaxed, and the elastic constants are read from the stresses, in the ground state's own method and magnetic order. The moduli are Hill's means for a dense polycrystal at 0 K. They say how a perfect crystal gives at first, and nothing of when it yields or breaks. Our DFT code, VASP or ABINIT gives the forces and stresses, and our own scripts fit the constants to them. Outside our DFT code they also relax the atoms, and they correct VASP's stress for its cutoff."}, "notes": ["Our DFT code strained the relaxed crystal, in r²SCAN+D4."], "structure": {"cell": {"a": 4.988, "b": 3.247, "c": 5.526}, "sites": [["Co", "4c", -0.0009, 0.25, 0.2009], ["P", "4c", 0.1916, 0.25, 0.5809]], "relaxed_in": "r²SCAN+D4", "starting_structure": "a measured one from the Crystallography Open Database"}, "values": {"bulk_modulus_in_GPa": 206, "shear_modulus_in_GPa": 122, "Young's_modulus_in_GPa": 305}, "notes_on_the_results": {"notes": ["Elastic constants in GPa (atoms relaxed under strains of about 2%, x along a and y in the plane of a and b): C₁₁ = 393, C₁₂ = 131, C₁₃ = 118, C₂₂ = 343, C₂₃ = 143, C₃₃ = 337, C₄₄ = 112, C₅₅ = 149, C₆₆ = 126.", "A polycrystal, by Hill's mean: bulk modulus 206 GPa, shear modulus 122 GPa, Young's modulus 305 GPa, Poisson's ratio 0.25.", "A scan of these strained cells with the program dftd4 found no sharp step in D4."]}, "run_times": {"this_calculation": ["Our DFT code, r²SCAN+D4 relaxation in a fixed cell for the elastic constants, 7 runs (8 atoms, 3,528 k-points, spin-polarised): from 2.2 min (3 steps) to 7.1 min (6 steps) on 16 vCPUs (AMD EPYC), summing to 35 min.", "dftd4, D4 dispersion coefficients under strain (8 atoms): 1 s on 4 vCPUs (AMD EPYC).", "Together these used 9.4 vCPU-hours."]}}